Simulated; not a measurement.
{"formula": "As2S3", "space_group": "P2_1/c", "property": "an insulator's band gap by Slater's half-occupation idea, a semilocal stand-in for GW", "method": {"name": "the DFT-1/2 method, starting from the crystal as relaxed in r²SCAN+rVV10", "program": "VASP 6.6.1; Quantum ESPRESSO 7.5 for the free atoms' tabulated potentials", "run_in": "PBEsol-1/2", "in_general": "Ferreira, Marques and Teles's method (2008) adds to PBEsol the change in an atom's potential on losing half an electron, cut off to give the widest gap. It is self-consistent, without spin–orbit coupling. Against Tran and Blaha's measured gaps (2017), ours average 0.3 eV too wide for 32 semiconductors (at worst 1.0), and too narrow for five wide-gap oxides (0.5), seven wide-gap halides (1.0), and copper(I) oxide and halides (0.9). Quantum ESPRESSO's atomic code gives that change in the potential, and VASP the levels. Our own scripts trim the change, add it to the PAW data, choose the shells and radii, and find the band edges.", "caveats": ["Its base functional and its rule for d shells were kept here partly because the alternatives overshot measured gaps further, and this crystal may have been among those compared."]}, "values": {"band_gap_in_PBEsol-1/2_in_eV": 2.49, "excess_of_the_least_direct_gap_over_the_band_gap_in_PBEsol-1/2_in_eV": 0.13}, "structure": {"cell": {"a": 4.28, "b": 9.634, "c": 12.196, "beta": 110.06}, "sites": [["As", "4e", 0.0988, 0.3074, 0.2342], ["As", "4e", 0.3759, 0.179, 0.0129], ["S", "4e", 0.0572, 0.706, 0.1224], ["S", "4e", 0.1669, 0.1027, 0.1516], ["S", "4e", 0.3868, 0.6222, 0.9006]], "relaxed_in": "r²SCAN+rVV10", "starting_structure": "a measured one from the Crystallography Open Database"}, "notes_on_the_results": {"notes": ["Band gap in PBEsol-1/2, by VASP, on the structure that r²SCAN+rVV10 gave: 2.49 eV, indirect, from a point near k = (0.43, 0, 0.02) to a point near k = (0.1, 0.04, −0.49). The least direct gap is 2.62 eV, at a point near k = (0.09, 0.02, −0.51). Here k is in the reciprocal axes of the conventional cell.", "In plain PBEsol, the valence top's projection on the atoms' orbitals is 80% S p. Half an electron was taken from S 3p.", "The radius was scanned on a coarser k-mesh, where plain PBEsol gives a gap of 1.74 eV. With S 3p's potential cut off at 1.57, 1.83 and 2.14 Å, the gap is 2.49, 2.51 and 2.27 eV, so 1.72 Å was taken, at the peak of a curve through those.", "With the correction, the projection is 75% S p and 12% As p at the valence top, and 40% As p, 31% S p and 11% As s at the conduction bottom.", "Band gap in r²SCAN+rVV10 itself, by our DFT code in the ground state: 2.08 eV, indirect, from the zone-boundary point k = (0.5, 0, 0) to a point near k = (0.07, 0.29, −0.31)."]}, "run_times": {"this_calculation": ["VASP, PBEsol-1/2 ground state and band-edge search, with the coarser runs that choose the correction (20 atoms, 20 k-points): 16 min on 16 vCPUs (Intel Xeon)."]}}